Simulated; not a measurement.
{"series": "Guests making the same hops into vacancies of amorphous Ti₄₇N₃₃O₂₀, in which only the guest changes", "guest": "Ta", "host": "amorphous Ti₄₇N₃₃O₂₀", "what": "One Ta atom on a site of Ti, hopping into a vacancy of that site's element beside it. A real glass needn't diffuse by vacancies, which can close up, above all when it's warm.", "method": "Plane-wave PAW DFT in our DFT code, in neutral cells at the host's own lattice, with a Gaussian smearing of 0.1 eV and no vibrational terms. r²SCAN relaxed the atoms to about 0.025 eV/Å, and ran climbing-image elastic bands to 0.06, at the one k-point (¼, ¼, ¼) and without the program's default test that a top has only one unstable direction. Its energies are single points with a search for lower electronic states, on a shifted 2×2×2 mesh, with a smooth cutoff centred on 540 eV, and are extrapolated to no smearing. PBEsol and RPBE have the same structures, scaled to the host's volume in that functional, with no relaxation or search of their own, so a very low barrier can come out negative. They start from r²SCAN's state, or for a foreign guest from V to Ni afresh, with a moment on it.", "search": "The learned potential PET-MAD-S 1.6 tried 24 random vacancies, each with up to three of its nearest like atoms. 20 stayed open at both ends of a hop with a barrier, and each took its easiest such hop. r²SCAN ran 12 of them for the host's own atom, and these are among those that it confirmed. So they aren't a fair sample of all its sites, and probably favour that atom over a guest. A guest starts from that atom's band. The potential also relaxed three bowed paths for it, and r²SCAN ran the lowest that went another way, if that was about as low. Other neighbours' hops, and the vacancy's way back round the guest, weren't tried.", "definitions": "The substitution energy is that of exchanging a host atom for the guest, with both elements as reservoirs. It and the binding count from any lower state to which the host relaxed once its atom was put back (host_settled_by_eV). A vacancy's formation energy is against its own element too. The binding is positive where the guest makes the vacancy cheaper to form. The barrier is the path's top over its start. The activation over the host's own atom is the guest's barrier, less that atom's on the same hop and less the binding. An element's reference is its crystal, relaxed in each functional: body-centred cubic Ta; hexagonal close-packed Ti. A rate is (kT/h) exp(−barrier/kT), with that prefactor assumed, for a guest that is already at the start. It ignores the hop back, and so is no rate of diffusion. Neighbours lie within 0.45 Å of the sum of the two covalent radii. Charges and volumes are Bader's, and are null where the program warned of unstable basins at or beside the guest, and for Be, whose charges proved erratic. Moments are Hirshfeld's, and in a host that is otherwise no magnet a small one on the cell alone may be an artefact. atoms_near lists those within 3.6 Å of the guest, by their x, y and z from it in Å. band is at the one k-point, and gives each image's distance of the guest from its start in Å, and its energy in eV. Of the other bands, an unfinished one was usually stopped as too high, so its top is no saddle, and one to no well ends under 0.05 eV below its top. band's_warnings are the program's own codes. estimated_change_at_a_relaxed_volume_eV comes from the pressures and the bulk modulus, and isn't included in any value.", "lab_check": "This sort of host hasn't been checked. In metallic glasses, changes between guests in the main method's mean activation over the host's own atom missed those in measured activation energies of diffusion by 105% of their size.", "known_errors": "Sites differ, and one guest's barriers in one host scatter by a median 60% of their mean. A missed path leaves a barrier too high. Twice as many bowed paths from another seed moved 48 barriers by a mean of 0.000 eV (0.0% of their mean size). Going from the one k-point to the mesh moved 1309 barriers of voids and vacancies by a mean of 0.05 eV (5% of their mean size), and a 3×3×3 mesh then moved 16 voids' barriers by a mean of 0.02 eV (1% of their mean size). VASP's r²SCAN, on the same structures, differed from 23 barriers by a mean of 0.005 eV (0.5% of their mean size). The test of a top's order left 13 voids' barriers unchanged, 12 of them in metallic glasses. Three more, in trial cells of nitrides, gave no comparison, as the repeat found a lower start. No larger cell was tried.", "the_host": {"cells": "3 periodic cells with no surface, chosen from four or five for a low energy and no strong Bragg peak, though so small a cell can be partly ordered or demixed. Learned potentials quenched them from the melt (NEP89, under 1 GPa, at about 400 K/ps; PET-MAD-S 1.6 at about 700 K/ps), with springs to keep hot anions from pairing. The learned PET-MAD-S 1.6 annealed each briefly and kept whichever of 400 or more local disturbances, swaps of unlike atoms among them, lowered it, and r²SCAN relaxed it to about zero stress. Such a glass can still settle further, and a deposited film can be more porous, less pure or crystalline.", "atoms_in_a_cell": {"N": 40, "O": 24, "Ti": 56}, "in_r²SCAN_without_spin": {"density_g_cm3": 4.66, "one_cell's_rough_bulk_modulus_GPa": 180, "states_at_the_Fermi_level_per_eV_and_atom": 0.39, "mean_Bader_charges_e": {"N": -1.72, "O": -1.32, "Ti": 1.79}}}, "over_the_hops": {"on_Ti_sites": {"substitution_energy_eV": {"count": 4, "mean": {"r²SCAN": 1.36, "PBEsol": 1.22, "RPBE": 1.25}, "r²SCAN's_range": [1.22, 1.42], "r²SCAN's_standard_error": 0.05, "methods'_agreement_beyond_0.05_eV": {"on_each_member's_sign": {"agree": 4, "disagree": 0}, "on_each_pair's_order": {"agree": 3, "disagree": 0, "too_close_to_tell": 3}}}, "binding_to_the_vacancy_eV": {"count": 4, "mean": {"r²SCAN": 0.14, "PBEsol": 0.1, "RPBE": 0.08}, "r²SCAN's_range": [0.04, 0.3], "r²SCAN's_standard_error": 0.06, "methods'_agreement_beyond_0.05_eV": {"on_each_member's_sign": {"agree": 3, "disagree": 0, "too_close_to_tell": 1}, "on_each_pair's_order": {"agree": 5, "disagree": 0, "too_close_to_tell": 1}}}, "barrier_eV": {"count": 4, "mean": {"r²SCAN": 1.19, "PBEsol": 1.31, "RPBE": 1.2}, "r²SCAN's_range": [0.67, 1.71], "r²SCAN's_standard_error": 0.21, "methods'_agreement_beyond_0.05_eV": {"on_each_member's_sign": {"agree": 4, "disagree": 0}, "on_each_pair's_order": {"agree": 6, "disagree": 0}}}, "activation_over_the_host's_own_atom_eV": {"count": 4, "mean": {"r²SCAN": 0.13, "PBEsol": 0.16, "RPBE": 0.17}, "r²SCAN's_range": [-0.26, 0.46], "r²SCAN's_standard_error": 0.15, "methods'_agreement_beyond_0.05_eV": {"on_each_member's_sign": {"agree": 4, "disagree": 0}, "on_each_pair's_order": {"agree": 6, "disagree": 0}}}}}, "hops": [{"hop": 1, "cell": 1, "between_sites_of": "Ti", "barrier_eV": {"r²SCAN": 1.71, "PBEsol": 1.88, "RPBE": 1.71}, "end_over_start_eV": {"r²SCAN": 0.76, "PBEsol": 1.1, "RPBE": 0.91}, "substitution_energy_eV": {"r²SCAN": 1.39, "PBEsol": 1.29, "RPBE": 1.28}, "binding_to_the_vacancy_eV": {"r²SCAN": 0.1, "PBEsol": 0.08, "RPBE": 0.09}, "activation_over_the_host's_own_atom_eV": {"r²SCAN": 0.46, "PBEsol": 0.43, "RPBE": 0.47}, "barrier_of_the_host's_own_atom_eV": {"r²SCAN": 1.15, "PBEsol": 1.36, "RPBE": 1.15}, "vacancy's_formation_energy_with_no_guest_eV": {"r²SCAN": 2.46, "PBEsol": 2.42, "RPBE": 1.74}, "log10_of_the_hop's_rate_per_s": {"100 °C": {"r²SCAN": -10.2, "PBEsol": -12.5, "RPBE": -10.2, "spread": 2.3}, "400 °C": {"r²SCAN": 0.3, "PBEsol": -0.9, "RPBE": 0.3, "spread": 1.2}}, "in_r²SCAN": {"with_no_vacancy": {"distance_from_the_site_Å": 0.0, "neighbours": {"N": {"count": 3, "shortest_Å": 2.0, "mean_Å": 2.09}, "O": {"count": 2, "shortest_Å": 2.06, "mean_Å": 2.09}, "Ti": {"count": 9, "shortest_Å": 2.86, "mean_Å": 3.09}}, "charge_e": 1.92, "volume_Å³": 13.1, "moment_μB": 0.0, "cell's_moment_μB": 1.2}, "at_the_start": {"neighbours": {"N": {"count": 3, "shortest_Å": 2.03, "mean_Å": 2.09}, "O": {"count": 2, "shortest_Å": 2.02, "mean_Å": 2.03}, "Ti": {"count": 10, "shortest_Å": 2.78, "mean_Å": 3.2}}, "charge_e": 2.12, "volume_Å³": 12.4, "moment_μB": 0.0, "cell's_moment_μB": 0.4, "atoms_near": "O 0.09 1.95 -0.50; N -1.75 0.27 0.99; O 1.59 -1.06 0.71; N -0.51 -1.98 -0.51; N 0.86 -0.27 -1.94; Ti -0.54 1.42 -2.33; Ti 1.53 -2.15 -1.25; Ti 0.41 -2.58 1.43; Ti -2.35 -1.86 0.28; Ti -1.03 -1.51 -2.49; N 1.04 1.40 2.61; Ti -1.45 -0.95 2.70; Ti -3.05 0.58 -1.03; O 2.66 1.89 0.54; Ti -1.05 1.79 2.71; Ti 1.39 3.04 1.30"}, "at_the_top": {"neighbours": {"N": {"count": 1, "shortest_Å": 1.93, "mean_Å": 1.93}, "O": {"count": 4, "shortest_Å": 1.94, "mean_Å": 2.16}, "Ti": {"count": 8, "shortest_Å": 2.82, "mean_Å": 3.33}}, "charge_e": 2.18, "volume_Å³": 14.4, "moment_μB": 0.0, "cell's_moment_μB": 0.6, "atoms_near": "N -1.11 -1.30 -0.88; O -1.51 1.18 0.35; O 0.76 0.99 1.64; O 2.02 -0.41 -0.24; O -0.16 -1.86 1.74; Ti -2.50 0.47 -1.21; O 0.65 2.63 -1.41; Ti -0.32 -3.10 -0.11; Ti -0.67 -1.12 -2.89; Ti 2.80 0.77 1.39; O 2.39 -0.99 2.25; Ti -0.38 2.25 2.64; Ti 2.84 -0.91 -1.92; Ti -0.40 2.06 -2.92"}, "moving_most_across_the_top": "the guest", "at_the_end": {"neighbours": {"N": {"count": 1, "shortest_Å": 1.94, "mean_Å": 1.94}, "O": {"count": 4, "shortest_Å": 1.96, "mean_Å": 2.06}, "Ti": {"count": 8, "shortest_Å": 2.79, "mean_Å": 3.25}}, "charge_e": 2.24, "volume_Å³": 12.6, "moment_μB": 0.0, "cell's_moment_μB": 0.7}, "jump_Å": 3.0, "neighbours_left_behind": 10, "other_atoms_that_moved_over_1_Å": [], "band": [[0.0, 0.0], [0.3, 0.36], [1.0, 1.45], [1.6, 1.68], [2.0, 1.37], [2.3, 1.73], [2.8, 1.02], [3.0, 0.81]], "moved_with_spin": false, "rise_in_the_cell's_pressure_from_start_to_top_GPa": 0.23, "estimated_change_at_a_relaxed_volume_eV": {"barrier": 0.0}}}, {"hop": 2, "cell": 1, "between_sites_of": "Ti", "barrier_eV": {"r²SCAN": 1.12, "PBEsol": 1.13, "RPBE": 1.12}, "end_over_start_eV": {"r²SCAN": -1.37, "PBEsol": -1.26, "RPBE": -1.13}, "substitution_energy_eV": {"r²SCAN": 1.42, "PBEsol": 1.25, "RPBE": 1.3}, "binding_to_the_vacancy_eV": {"r²SCAN": 0.3, "PBEsol": 0.26, "RPBE": 0.28}, "activation_over_the_host's_own_atom_eV": {"r²SCAN": 0.11, "PBEsol": 0.07, "RPBE": 0.09}, "barrier_of_the_host's_own_atom_eV": {"r²SCAN": 0.71, "PBEsol": 0.8, "RPBE": 0.75}, "vacancy's_formation_energy_with_no_guest_eV": {"r²SCAN": 2.74, "PBEsol": 3.13, "RPBE": 2.19}, "log10_of_the_hop's_rate_per_s": {"100 °C": {"r²SCAN": -2.3, "PBEsol": -2.4, "RPBE": -2.3, "spread": 0.1}, "400 °C": {"r²SCAN": 4.8, "PBEsol": 4.7, "RPBE": 4.7, "spread": 0.1}}, "in_r²SCAN": {"with_no_vacancy": {"distance_from_the_site_Å": 0.1, "neighbours": {"N": {"count": 7, "shortest_Å": 2.15, "mean_Å": 2.28}, "Ti": {"count": 12, "shortest_Å": 2.63, "mean_Å": 3.06}}, "charge_e": 1.87, "volume_Å³": 11.6, "moment_μB": 0.0, "cell's_moment_μB": 1.3}, "at_the_start": {"neighbours": {"N": {"count": 6, "shortest_Å": 2.05, "mean_Å": 2.22}, "Ti": {"count": 11, "shortest_Å": 2.73, "mean_Å": 3.17}}, "charge_e": 2.07, "volume_Å³": 11.8, "moment_μB": 0.0, "cell's_moment_μB": 1.2, "atoms_near": "N -1.69 0.11 -1.16; N 1.84 0.10 -0.99; N -0.02 -1.99 -0.67; N -1.31 -0.08 1.77; N -0.09 2.20 0.37; N 1.87 0.18 1.85; Ti -1.39 2.00 -1.23; Ti -2.11 -1.74 -0.67; Ti 1.47 2.13 -1.12; Ti 0.28 -0.12 2.95; Ti 2.03 -2.03 -0.82; Ti -1.47 1.92 1.89; N 0.30 -2.16 2.39; Ti 3.29 0.14 0.31; Ti 1.51 2.52 1.83; O -0.15 2.45 -2.54; Ti -0.04 -3.49 0.75; Ti -1.74 -1.92 2.49"}, "at_the_top": {"neighbours": {"N": {"count": 4, "shortest_Å": 2.0, "mean_Å": 2.05}, "O": {"count": 1, "shortest_Å": 2.09, "mean_Å": 2.09}, "Ti": {"count": 8, "shortest_Å": 2.65, "mean_Å": 3.2}}, "charge_e": 2.38, "volume_Å³": 11.4, "moment_μB": 0.0, "cell's_moment_μB": 0.8, "atoms_near": "N 1.98 -0.28 -0.15; N -1.92 -0.02 -0.62; N -0.11 -2.05 0.26; O 0.22 1.51 -1.44; N -0.19 1.80 1.10; Ti -1.55 2.03 -0.74; Ti -2.18 -1.82 0.26; Ti 1.44 2.54 -0.04; Ti 1.97 -2.27 0.10; N 0.22 -1.76 -2.67; N -1.70 -0.31 2.72; N 1.85 -0.04 2.78; Ti 3.24 -0.08 1.22; Ti -0.25 -3.19 -1.44; Ti -1.62 1.69 2.63"}, "moving_most_across_the_top": "the guest", "at_the_end": {"neighbours": {"N": {"count": 4, "shortest_Å": 1.94, "mean_Å": 2.0}, "O": {"count": 1, "shortest_Å": 2.09, "mean_Å": 2.09}, "Ti": {"count": 7, "shortest_Å": 2.82, "mean_Å": 3.06}}, "charge_e": 2.39, "volume_Å³": 11.3, "moment_μB": 0.0, "cell's_moment_μB": 0.5}, "jump_Å": 2.01, "neighbours_left_behind": 10, "other_atoms_that_moved_over_1_Å": [], "band": [[0.0, 0.0], [0.1, 0.16], [0.1, 0.32], [0.4, 0.68], [0.9], [1.4, 0.46], [1.8, -1.04], [1.9, -1.33], [2.0, -1.43]], "moved_with_spin": false, "rise_in_the_cell's_pressure_from_start_to_top_GPa": -0.3, "estimated_change_at_a_relaxed_volume_eV": {"barrier": 0.01}}}, {"hop": 3, "cell": 2, "between_sites_of": "Ti", "barrier_eV": {"r²SCAN": 0.67, "PBEsol": 0.7, "RPBE": 0.62}, "end_over_start_eV": {"r²SCAN": -0.18, "PBEsol": -0.01, "RPBE": -0.19}, "substitution_energy_eV": {"r²SCAN": 1.22, "PBEsol": 1.06, "RPBE": 1.09}, "binding_to_the_vacancy_eV": {"r²SCAN": 0.04, "PBEsol": -0.06, "RPBE": -0.14}, "activation_over_the_host's_own_atom_eV": {"r²SCAN": -0.26, "PBEsol": -0.16, "RPBE": -0.08}, "barrier_of_the_host's_own_atom_eV": {"r²SCAN": 0.88, "PBEsol": 0.92, "RPBE": 0.84}, "vacancy's_formation_energy_with_no_guest_eV": {"r²SCAN": 2.26, "PBEsol": 2.71, "RPBE": 1.71}, "log10_of_the_hop's_rate_per_s": {"100 °C": {"r²SCAN": 3.8, "PBEsol": 3.4, "RPBE": 4.5, "spread": 1.1}, "400 °C": {"r²SCAN": 8.1, "PBEsol": 7.9, "RPBE": 8.5, "spread": 0.6}}, "in_r²SCAN": {"with_no_vacancy": {"distance_from_the_site_Å": 0.1, "neighbours": {"N": {"count": 5, "shortest_Å": 2.07, "mean_Å": 2.19}, "O": {"count": 1, "shortest_Å": 2.07, "mean_Å": 2.07}, "Ti": {"count": 10, "shortest_Å": 2.75, "mean_Å": 3.01}}, "charge_e": 1.88, "volume_Å³": 12.2, "moment_μB": 0.0}, "at_the_start": {"neighbours": {"N": {"count": 5, "shortest_Å": 2.01, "mean_Å": 2.24}, "O": {"count": 1, "shortest_Å": 2.06, "mean_Å": 2.06}, "Ti": {"count": 10, "shortest_Å": 2.76, "mean_Å": 3.16}}, "charge_e": 2.09, "volume_Å³": 12.5, "moment_μB": 0.0, "atoms_near": "N 0.99 1.31 -1.17; O -0.88 -1.77 -0.56; N 1.93 -0.72 0.18; N -0.16 -0.70 1.95; N -2.11 0.59 0.39; Ti 2.08 -0.34 -1.79; N -1.59 0.13 -2.30; Ti -1.62 0.54 2.26; Ti 1.50 -1.81 1.72; Ti -2.78 -1.05 -0.47; Ti -0.21 1.50 -2.72; Ti -0.45 -1.47 -2.72; Ti 0.30 3.18 -0.49; O 1.30 -2.37 -2.00; Ti -2.63 1.63 -1.34; Ti -1.11 -2.83 1.75; O 0.91 -0.20 -3.47"}, "at_the_top": {"neighbours": {"N": {"count": 4, "shortest_Å": 2.03, "mean_Å": 2.08}, "O": {"count": 1, "shortest_Å": 2.66, "mean_Å": 2.66}, "Ti": {"count": 9, "shortest_Å": 2.69, "mean_Å": 3.11}}, "charge_e": 1.78, "volume_Å³": 14.0, "moment_μB": 0.0, "atoms_near": "N 0.80 0.82 -1.67; N -0.38 -1.26 1.58; N -2.10 0.16 -0.01; N 1.80 -1.10 -0.17; O -0.99 -2.24 -1.03; Ti -1.85 -0.02 1.96; Ti 0.14 2.71 -1.01; Ti 1.32 -2.28 1.27; Ti 1.88 -0.83 -2.15; N 1.59 1.31 2.24; Ti -0.22 2.44 1.95; Ti -2.74 -1.48 -0.95; Ti 0.80 -0.24 3.16; Ti -0.44 0.95 -3.16; N -1.85 -0.38 -2.77; Ti -2.78 1.17 -1.76; O -1.27 3.28 0.51"}, "moving_most_across_the_top": "the guest", "at_the_end": {"neighbours": {"N": {"count": 4, "shortest_Å": 2.02, "mean_Å": 2.03}, "Ti": {"count": 8, "shortest_Å": 2.78, "mean_Å": 2.99}}, "charge_e": 1.68, "volume_Å³": 14.4, "moment_μB": 0.0}, "jump_Å": 1.61, "neighbours_left_behind": 8, "other_atoms_that_moved_over_1_Å": [], "band": [[0.0, 0.0], [0.2, 0.25], [0.7, 0.67], [1.1, 0.43], [1.3, 0.15], [1.5, -0.08], [1.6, -0.19]], "moved_with_spin": false, "rise_in_the_cell's_pressure_from_start_to_top_GPa": -0.11, "estimated_change_at_a_relaxed_volume_eV": {"barrier": 0.0}}}, {"hop": 4, "cell": 3, "between_sites_of": "Ti", "barrier_eV": {"r²SCAN": 1.27, "PBEsol": 1.53, "RPBE": 1.35}, "end_over_start_eV": {"r²SCAN": 0.01, "PBEsol": 0.38, "RPBE": 0.3}, "substitution_energy_eV": {"r²SCAN": 1.41, "PBEsol": 1.29, "RPBE": 1.33}, "binding_to_the_vacancy_eV": {"r²SCAN": 0.11, "PBEsol": 0.13, "RPBE": 0.1}, "activation_over_the_host's_own_atom_eV": {"r²SCAN": 0.22, "PBEsol": 0.3, "RPBE": 0.21}, "barrier_of_the_host's_own_atom_eV": {"r²SCAN": 0.94, "PBEsol": 1.1, "RPBE": 1.04}, "vacancy's_formation_energy_with_no_guest_eV": {"r²SCAN": 1.98, "PBEsol": 2.32, "RPBE": 1.37}, "log10_of_the_hop's_rate_per_s": {"100 °C": {"r²SCAN": -4.3, "PBEsol": -7.7, "RPBE": -5.4, "spread": 3.4}, "400 °C": {"r²SCAN": 3.6, "PBEsol": 1.7, "RPBE": 3.0, "spread": 1.9}}, "in_r²SCAN": {"with_no_vacancy": {"distance_from_the_site_Å": 0.1, "neighbours": {"N": {"count": 6, "shortest_Å": 2.05, "mean_Å": 2.2}, "Ti": {"count": 11, "shortest_Å": 2.68, "mean_Å": 2.98}}, "charge_e": 1.77, "volume_Å³": 11.6, "moment_μB": 0.0, "cell's_moment_μB": 1.3}, "at_the_start": {"neighbours": {"N": {"count": 6, "shortest_Å": 1.99, "mean_Å": 2.18}, "Ti": {"count": 10, "shortest_Å": 2.69, "mean_Å": 2.99}}, "charge_e": 2.01, "volume_Å³": 11.3, "moment_μB": 0.0, "cell's_moment_μB": 0.7, "atoms_near": "N 1.58 -0.19 -1.19; N -0.06 -2.01 0.37; N -1.79 -0.16 -1.20; N 1.21 1.39 1.20; N -1.28 0.59 1.79; N 0.12 2.15 -1.10; Ti -0.64 2.48 0.83; Ti 1.96 -1.96 -0.34; Ti 2.02 1.83 -0.64; Ti -1.32 -1.52 2.04; Ti -2.89 0.46 0.55; Ti -1.56 1.57 -2.01; Ti 0.45 0.56 2.99; Ti -2.05 -2.16 -0.82; Ti 2.85 0.25 1.52; O -2.40 2.30 -0.16; Ti 1.35 -2.08 2.25; N -2.91 -1.69 0.96"}, "at_the_top": {"neighbours": {"N": {"count": 4, "shortest_Å": 1.97, "mean_Å": 2.04}, "O": {"count": 1, "shortest_Å": 2.75, "mean_Å": 2.75}, "Ti": {"count": 8, "shortest_Å": 2.74, "mean_Å": 3.02}}, "charge_e": 1.89, "volume_Å³": 13.7, "moment_μB": 0.0, "cell's_moment_μB": 1.2, "atoms_near": "N 1.96 -0.09 -0.07; N -1.92 -0.12 -0.47; N 0.00 -1.86 0.89; N 0.28 2.13 -0.15; Ti -1.58 1.98 -1.06; O -0.60 0.87 -2.54; Ti -0.41 2.11 1.85; Ti -1.93 -2.13 0.11; Ti 2.04 -1.87 0.87; Ti 2.21 1.89 0.51; Ti -0.85 -1.33 2.76; N 1.49 1.47 2.39; Ti -2.73 0.46 1.60; O -2.25 2.18 0.85; O -1.00 -2.73 -1.57; N -1.14 0.75 3.12; O 1.59 -1.77 -2.51; Ti 3.04 -0.23 -1.70"}, "moving_most_across_the_top": "the guest", "at_the_end": {"neighbours": {"N": {"count": 3, "shortest_Å": 1.93, "mean_Å": 2.06}, "O": {"count": 3, "shortest_Å": 2.06, "mean_Å": 2.1}, "Ti": {"count": 8, "shortest_Å": 2.78, "mean_Å": 3.26}}, "charge_e": 2.65, "volume_Å³": 10.2, "moment_μB": 0.0, "cell's_moment_μB": 1.2}, "jump_Å": 2.32, "neighbours_left_behind": 9, "other_atoms_that_moved_over_1_Å": [], "band": [[0.0, 0.0], [0.1, 0.14], [0.3, 0.4], [0.7, 1.06], [1.1, 1.23], [1.6, 0.94], [1.9, 0.69], [2.1, 0.29], [2.3, 0.03]], "moved_with_spin": false, "rise_in_the_cell's_pressure_from_start_to_top_GPa": 0.06, "estimated_change_at_a_relaxed_volume_eV": {"barrier": 0.0}}}], "run_times": ["r²SCAN relaxations and elastic bands in our DFT code, for a hop into a vacancy, 4 runs (119 atoms): 23 to 35 s each on one H200.", "searches for lower electronic states, and single points in r²SCAN, PBEsol and RPBE, in our DFT code, 7 runs (119 to 120 atoms): 40 to 218 s each on one H200.", "a search for paths on the learned potential PET-MAD-S 1.6, 4 runs (119 atoms): 438 to 576 s each on 4 vCPUs (AMD EPYC, Intel Xeon).", "r²SCAN relaxations and elastic bands in our DFT code, for a hop into a vacancy, 4 runs (119 atoms): 33 to 45 s each on one H100.", "searches for lower electronic states, and single points in r²SCAN, PBEsol and RPBE, in our DFT code, 5 runs (119 to 120 atoms): 85 to 250 s each on one H100.", "r²SCAN relaxations in our DFT code, of a guest on the host's site, 4 runs (120 atoms): 85 to 118 s each on 8 vCPUs (AMD EPYC).", "searches for lower electronic states, and single points in r²SCAN, PBEsol and RPBE, in our DFT code, 3 runs (120 atoms): 619 to 1,947 s each on 16 vCPUs (AMD EPYC).", "r²SCAN relaxation of an element's crystal in our DFT code, 2 runs (1 to 2 atoms): 15 to 19 s each on 8 vCPUs (AMD EPYC).", "PBEsol relaxation of an element's crystal in our DFT code, 2 runs (1 to 2 atoms): 12 to 14 s each on 8 vCPUs (AMD EPYC).", "RPBE relaxation of an element's crystal in our DFT code, 2 runs (1 to 2 atoms): 12 to 14 s each on 8 vCPUs (AMD EPYC)."]}